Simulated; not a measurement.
{"formula": "WO3", "space_group": "P4/ncc", "property": "band gap under pressure", "method": {"name": "r²SCAN, from cells of slightly less and more volume with the shape and atoms relaxed, at 0 K", "program": "dft", "known_error": "In our tests of r²SCAN on nine mostly stiff crystals without moments, the gap's dE/d ln V was on average 1.0 eV from the measured one and its dE/dP 7 meV per GPa, though a soft crystal's error per GPa can be many times that."}, "notes": ["The slopes leave out spin–orbit coupling, which can change them.", "The remaining notes are on the crystal's structure and ground state.", "The gap in r²SCAN is typically 20 to 30% too narrow, by our tests."], "caution": "Some of these results are doubtful; see the notes after them.", "values": {"gap_slope_with_pressure_meV_per_GPa": null, "gap_slope_with_log_volume_eV": null, "least_direct_gap_slope_with_log_volume_eV": null, "hydrostatic_bulk_modulus_GPa": 76.2}, "measured": ["Measured on WO3 (P21/c): bulk modulus 27 GPa."], "structure": {"origin_choice": 2, "cell": {"a": 5.221, "c": 7.946}, "sites": [["W", "4c", 0.25, 0.25, 0.2141], ["O", "4c", 0.25, 0.25, 0.4952], ["O", "8f", 0.0442, 0.9558, 0.25]], "relaxed_in": "r²SCAN", "starting_structure": "a calculated one from the Materials Project"}, "ground_state": {"method": "r²SCAN", "program": "dft", "energy_above_hull_meV_per_atom": 5, "band_gap_eV": 1.53, "band_gap_with_spin_orbit_eV": 1.49, "magnetic_order": "none"}, "notes_on_the_results": {"notes": ["With 2% less and more volume (steps of 0.02 in ln V), and the shape and atoms relaxed, the pressure changes by +1.64 and −1.41 GPa, which is a bulk modulus of 76.2 GPa. Each 1% of volume changes a by 0.33% and c by 0.33%.", "The r²SCAN gap changes by +44 meV when squeezed and by −194 meV when stretched. Those make no single slope. The squeezed side alone gives a dE/d ln V of −2.21 eV and the stretched side −9.72, and neither counts as a result.", "The least direct gap changes by +54 meV when squeezed and by −201 meV when stretched. Those make no single slope. The squeezed side alone gives a dE/d ln V of −2.69 eV and the stretched side −10.06, and neither counts as a result.", "A small strain leads to a lower energy, so the structure may be unstable, and these results are for it with its symmetry kept.", "The remaining notes are on the crystal's structure and ground state.", "The crystal lies 5 meV per atom above another structure of this formula, a measured one (COD 2106293) in space group P-1."]}, "run_times": {"this_property": ["r²SCAN relaxation in a fixed cell, 7 runs (16 atoms, 245 k-points): from 10 s (2 steps) to 20 s (5 steps) on 16 vCPUs, summing to 1.8 min.", "r²SCAN single point with band energies, 3 runs (16 atoms, 36 k-points): from 4 s to 8 s (both of those: bands at 30 k-points) on 4 vCPUs (AMD EPYC), summing to 17 s.", "Together these used 29 vCPU-minutes."]}}